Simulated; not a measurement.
{"formula": "Rb2Sn2(NH3)", "space_group": "P2_1/c", "property": "orbital make-up of the electronic states", "method": {"name": "r²SCAN+rVV10, with Löwdin's projections of the states", "program": "our DFT code", "known_error": "In our tests on 61 crystals, our DFT code and VASP agreed within 0.05 eV on a centre and 1 point on a share nine times in ten, but another choice of orbitals often changes a share by 10 to 60% of itself, and typically moves a centre by 0.1 eV, or by 0.3 for an early metal's d and 0.7 for a metal's p."}, "notes": ["Our DFT code projects the states on free atoms' orbitals, made orthogonal by Löwdin's method, and our own script averages over energy, so counts and shares are approximate.", "A shell's centre is the mean energy of the middle 80% of its filled states, over all its element's atoms, and its marks are the means around their 10% and 90% points. Its count includes its share of the bonds, so a formally empty shell has one too.", "What a shell has below the lowest energy that is counted, as in the 2s bands of N, O and F, is left out, so its count can be short.", "Energies are from the valence-band top, and states are counted down to −12 eV, or −17 for Rb 4p and Sn 5s. A shell may have gaps between its marks, so its centre is a mean and needn't be a level. Weight in a distant band can pull a mark far out, and the centre too.", "The shares of the highest filled and the lowest empty state are means over any states that are degenerate with them. Those within 0.3 eV can differ, since a flatter band nearby can outweigh that state.", "The rest of the states lies in shells that aren't named, such as most elements' outer s, or in no orbital, as between the atoms. At the lowest empty state it is so large that the named shells are a poor description. Most metals' empty p shells aren't projected on, so their neighbours' counts and shares take in part of that weight.", "These states are calculated without spin–orbit coupling, which would split Rb 4p and Sn 5p.", "The remaining notes are on the crystal's structure and ground state.", "The gap in r²SCAN+rVV10 is typically 20 to 30% too narrow, by our tests."], "structure": {"cell": {"a": 13.245, "b": 9.344, "c": 13.112, "beta": 107.84}, "sites": [["Rb", "4e", 0.0347, 0.1965, 0.491], ["Rb", "4e", 0.0762, 0.5506, 0.3208], ["Rb", "4e", 0.3678, 0.2194, 0.5805], ["Rb", "4e", 0.4135, 0.7104, 0.5634], ["Sn", "4e", 0.1878, 0.5826, 0.8518], ["Sn", "4e", 0.1894, 0.5185, 0.6324], ["Sn", "4e", 0.217, 0.2139, 0.2899], ["Sn", "4e", 0.3855, -0.0004, 0.3149], ["N", "4e", 0.1733, 0.5649, 0.1345], ["N", "4e", 0.4232, 0.5737, 0.3545], ["H", "4e", 0.1945, 0.5659, 0.0655], ["H", "4e", 0.2004, 0.66, 0.1719], ["H", "4e", 0.2144, 0.0164, 0.6814], ["H", "4e", 0.3712, 0.0097, 0.8466], ["H", "4e", 0.3781, 0.6627, 0.3264], ["H", "4e", 0.4632, 0.5533, 0.3003]], "relaxed_in": "r²SCAN+rVV10", "starting_structure": "a calculated one from the Materials Project"}, "values": {"filled_shells": {"Rb 4p": {"electrons_per_atom": 6.0, "centre_eV": -12.1, "lower_mark_eV": -12.3, "upper_mark_eV": -12.0}, "Sn 5s": {"electrons_per_atom": 1.6, "centre_eV": -5.99, "lower_mark_eV": -9.2, "upper_mark_eV": -3.4}, "Sn 5p": {"electrons_per_atom": 2.9, "centre_eV": -1.09, "lower_mark_eV": -5.2, "upper_mark_eV": -0.2}, "N 2p": {"electrons_per_atom": 4.3, "centre_eV": -6.98, "lower_mark_eV": -9.0, "upper_mark_eV": -3.9}, "H 1s": {"electrons_per_atom": 0.5, "centre_eV": -8.82, "lower_mark_eV": -9.1, "upper_mark_eV": -7.5}}, "shares_within_0.3_eV_of_the_valence_band_top_percent": {"Sn 5p": 93, "N 2p": 1, "Sn 5s": 1, "the rest": 6}, "shares_within_0.3_eV_of_the_conduction_band_bottom_percent": {"Sn 5p": 49, "Sn 5s": 9, "H 1s": 6, "N 2p": 2, "the rest": 35}, "shares_of_the_highest_filled_state_percent": {"Sn 5p": 95, "Sn 5s": 1, "the rest": 4}, "shares_of_the_lowest_empty_state_percent": {"Sn 5p": 26, "Sn 5s": 18, "H 1s": 6, "N 2p": 1, "the rest": 49}}, "ground_state": {"method": "r²SCAN+rVV10", "program": "our DFT code", "energy_above_hull_meV_per_atom": 0, "magnetic_order": "none"}, "notes_on_the_results": {"notes": ["The highest energy at which Rb 4p holds most of the states is −11.92 eV, and the next band begins 2.55 eV above that."]}, "run_times": {"this_property": ["Our DFT code, r²SCAN+rVV10 single point with density of states (64 atoms, 3×3×3 k-mesh, 150-point k-mesh for the density of states): 7.5 min on 16 vCPUs (AMD EPYC)."]}}